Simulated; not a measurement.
{"formula": "Fe3Pd13", "space_group": "Amm2", "property": "magnetocrystalline anisotropy and orbital moments", "method": {"name": "r²SCAN with spin–orbit coupling, in the projected form, by second variation, summed by tetrahedra, without the spins' canting", "program": "dft", "known_error": "On 20 ferromagnetic metals in our tests, given their measured structures and orders, it had the measured easy direction for 16 and the anisotropy constant within a factor of two for 10, but another order can reverse its sign. r²SCAN has no unique form for spins that can tilt. On 60 random magnets with small cells, in the DFT code but with smearing, older PAW data and coarser k-meshes, the spin–orbit part in its multicollinear form, which we trust less, differed from the projected form's by a median of 21%, and had the other sign for 6."}, "notes": ["The anisotropy field is 2K/M, the magnetic hardness is √(K/μ₀M²), and the bound on the energy product is for a coercivity as large as that field.", "The anisotropy is for 0 K, and includes the dipolar energy. We haven't tested the orbital moments against measurements.", "An element's sites are numbered as they come in the structure.", "The remaining notes are on the crystal's structure and ground state.", "r²SCAN puts the magnetic metals Cr, Fe and Co too low in energy beside many of their compounds, so one that has been made can seem unstable, most of all where that element is among its competing phases.", "r²SCAN can give a metal moments that are too large, or that the real one lacks, and can choose the wrong order."], "values": {"anisotropy_constant_MJ_per_m3": 0.17, "anisotropy_energy_meV_per_magnetic_atom": 0.082, "easy_axis": "c", "hard_axis": "a", "direction_is_clear_of_the_k_point_error": true, "anisotropy_field_T": 0.59, "magnetic_hardness_parameter": 0.64, "bound_on_the_energy_product_kJ_per_m3": 102, "spin_magnetisation_T": 0.72, "orbital_moments_μB": {"spins along c": {"Fe1": 0.066, "Fe2": 0.061, "Pd1": 0.03, "Pd2": 0.032, "Pd3": 0.031, "Pd4": 0.025, "Pd5": 0.036, "Pd6": 0.036, "Pd7": 0.036}, "spins along b": {"Fe1": 0.066, "Fe2": 0.065, "Pd1": 0.03, "Pd2": 0.033, "Pd3": 0.034, "Pd4": 0.026, "Pd5": 0.036, "Pd6": 0.035, "Pd7": 0.036}}}, "structure": {"cell": {"a": 7.696, "b": 7.646, "c": 7.918}, "sites": [["Fe", "2a", 0, 0, 0], ["Fe", "4c", 0.2609, 0, 0.2768], ["Pd", "2a", 0, 0, 0.5184], ["Pd", "2b", 0.5, 0, 0.0245], ["Pd", "2b", 0.5, 0, 0.5183], ["Pd", "4c", 0.2399, 0, 0.7696], ["Pd", "4d", 0, 0.2255, 0.2617], ["Pd", "4e", 0.5, 0.2477, 0.2713], ["Pd", "8f", 0.2445, 0.2418, 0.0205]], "relaxed_in": "r²SCAN", "starting_structure": "a calculated one from the Alexandria database"}, "ground_state": {"method": "r²SCAN", "program": "dft", "energy_above_hull_meV_per_atom": 17, "magnetic_order": "ferromagnetic"}, "notes_on_the_results": {"notes": ["Spin–orbit coupling is added to the collinear state by second variation. In r²SCAN the spin moments within atomic spheres are Fe1 3.56, Fe2 3.55, Pd1 0.28, Pd2 0.31, Pd3 0.31, Pd4 0.24, Pd5 0.36, Pd6 0.34, Pd7 0.34 μB. The magnetic atoms are taken to be those of Fe1 and Fe2.", "The easiest direction is c. Spins along b cost 0.082 meV per magnetic atom more, and along a, the hardest, 0.211. The barrier between the first two is K = 0.169 MJ/m³, to within about 0.069 from the k-points and how they are summed.", "In meV per magnetic atom, the energy along b less that along c is made of +0.042 from spin–orbit coupling in second variation with smearing, +0.027 from removing the smearing and +0.013 from the dipolar fields between the atoms (without a sample's shape). Half the change in each element's spin–orbit energy is Fe +0.028, Pd +0.015. That splits what two elements cause together equally between them, and would add up to the first part if second order were exact. The shares leave out what removing the smearing adds, so they are at best a rough guide to which element causes the anisotropy.", "Orbital moments are means over a site's atoms, projected on orthogonalised (Löwdin) atomic orbitals, in second variation, and positive where parallel to the atom's spin.", "The dipolar part is summed over the spin density of the run without spin–orbit coupling. It leaves out each atom's field on itself, taking an atom to be all the points that lie nearest to it.", "In its projected form, r²SCAN sees the spin density only along the direction that is being tested, so a tilt of the spins away from that direction has no exchange field. Symmetry lets the spins cant when they lie along some of these directions. The projected form leaves out the energy of that canting, which can exceed the whole anisotropy, and reverse its sign.", "The finest k-mesh has 6,615 points. The directions' energies are summed on it by tetrahedra, which have no smearing but converge more slowly with the k-mesh. The density, the spin and orbital moments and the elements' shares have a Gaussian smearing of 0.1 eV. The PAW data and the cutoff, of 561 eV, are the defaults of the DFT code."]}, "run_times": {"this_property": ["r²SCAN single point (16 atoms, 245 k-points, spin-polarised): 61 s on 8 vCPUs (Intel Xeon).", "NumPy and SciPy, dipolar sum over the spin density: 7 s on 8 vCPUs (Intel Xeon).", "r²SCAN single point with force-theorem magnetic anisotropy, continued from the converged state, 2 runs (16 atoms, 245 k-points, spin-polarised): 12 min (1,960-point k-mesh for the non-self-consistent bands) and 27 min (6,615-point k-mesh for the non-self-consistent bands) on 8 vCPUs (Intel Xeon).", "Together these used 5.4 vCPU-hours."]}}